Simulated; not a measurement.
{"formula": "Rb4Ag3F10", "space_group": "I4/mmm", "property": "orbital make-up of the electronic states", "method": {"name": "r²SCAN, with Löwdin's projections of the states", "program": "our DFT code", "known_error": "In our tests on 61 crystals, our DFT code and VASP agreed within 0.05 eV on a centre and 1 point on a share nine times in ten, but another choice of orbitals often changes a share by 10 to 60% of itself, and typically moves a centre by 0.1 eV, or by 0.3 for an early metal's d and 0.7 for a metal's p."}, "notes": ["Our DFT code projects the states on free atoms' orbitals, made orthogonal by Löwdin's method, and our own script averages over energy, so counts and shares are approximate.", "A shell's centre is the mean energy of the middle 80% of its filled states, over all its element's atoms, and its marks are the means around their 10% and 90% points. Its count includes its share of the bonds, so a formally empty shell has one too.", "What a shell has below the lowest energy that is counted, as in the 2s bands of N, O and F, is left out, so its count can be short.", "Energies are from the Fermi level, and states are counted down to −12 eV, or −17 for Rb 4p. A shell may have gaps between its marks, so its centre is a mean and needn't be a level. Weight in a distant band can pull a mark far out, and the centre too.", "Densities of states are of both spins, and are converged to about 5%, except beside narrow peaks and in dips. Those at the Fermi level are averaged over about 0.1 eV, so beside a steep edge they take in its tail.", "The empty d shell of Rb isn't projected on, though those of Ca, Sr and Ba are. So the other atoms' figures take in part of that weight, and can read up to about a fifth higher than they would beside one of those three.", "The rest of the states lies in shells that aren't named, such as most elements' outer s, or in no orbital, as between the atoms. Most metals' empty p shells aren't projected on, so their neighbours' counts and shares take in part of that weight.", "These states are calculated without spin–orbit coupling, which would split Rb 4p.", "The remaining notes are on the crystal's structure and ground state.", "Without a U, r²SCAN can turn an insulating oxide or halide with moments into a metal.", "r²SCAN can give a metal moments that are too large, or that the real one lacks, and can choose the wrong order."], "caution": "The crystal's structure or ground state is in some doubt; see the notes after the results.", "values": {"filled_shells": {"Rb 4p": {"electrons_per_atom": 6.0, "centre_eV": -9.34, "lower_mark_eV": -9.5, "upper_mark_eV": -9.2}, "Ag 4d": {"electrons_per_atom": 9.4, "centre_eV": -2.9, "lower_mark_eV": -5.4, "upper_mark_eV": -1.1}, "F 2p": {"electrons_per_atom": 5.7, "centre_eV": -3.6, "lower_mark_eV": -5.5, "upper_mark_eV": -1.9}}, "states_at_the_fermi_level_per_eV_per_atom": 0.24, "mean_states_per_eV_per_atom_in_ranges_from_the_fermi_level": {"−1.5 to 0 eV": 0.26, "−0.3 to 0 eV": 0.26, "0 to 0.3 eV": 0.25, "0 to 1.5 eV": 0.12}, "shares_at_the_fermi_level_percent": {"Ag 4d": 56, "F 2p": 42, "the rest": 2}, "states_at_the_fermi_level_per_eV_per_atom_of_its_element": {"Ag 4d": 0.77, "F 2p": 0.17}}, "structure": {"cell": {"a": 4.366, "c": 31.028}, "sites": [["Rb", "4e", 0, 0, 0.2983], ["Rb", "4e", 0, 0, 0.4313], ["Ag", "2a", 0, 0, 0], ["Ag", "4e", 0, 0, 0.1395], ["F", "4c", 0, 0.5, 0], ["F", "4e", 0, 0, 0.0698], ["F", "4e", 0, 0, 0.2099], ["F", "8g", 0, 0.5, 0.138]], "relaxed_in": "r²SCAN", "starting_structure": "a calculated one from the Alexandria database"}, "ground_state": {"method": "r²SCAN", "program": "our DFT code", "energy_above_hull_meV_per_atom": 2, "magnetic_order": "ferrimagnetic", "kind_of_order_is_decided_in_this_method": false}, "notes_on_the_results": {"notes": ["Within 1.5 eV of the Fermi level the density of states, per eV and atom and averaged over about 0.1 eV, is highest (0.31) at −0.45 eV. Within 1.5 eV of the Fermi level it is lowest (0.000) at the upper end of that range.", "The remaining notes are on the crystal's structure and ground state.", "The magnetic order is undecided, since the lowest states are too close to rank with confidence."]}, "run_times": {"this_property": ["Our DFT code, r²SCAN single point with density of states, 2 runs (17 atoms, 15×15×15 k-mesh for the density of states, spin-polarised): 1.8 min (8×8×8 k-mesh) and 4.0 min (13×13×13 k-mesh) on 16 vCPUs (AMD EPYC)."]}}